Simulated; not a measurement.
{"fragment": "Rh(acac)(CO)2", "formula": "RhC7H7O4", "covered_by": "acac*, 3 in the cell, or 1.7 a nm²", "abbreviations": {"acac": "acetylacetonate, C5H7O2"}, "face": "Rh(211)", "about": "Part of a network of reactions for the thermal atomic layer deposition of Rh on itself. The slab was cut from the crystal at rev-vdW-DF2's lattice (a = 3.811 Å), and is 8.4 Å thick, with its lowest 50% of atoms held. It has (111) terraces three atoms wide, between (100) steps. In rev-vdW-DF2's tests of this slab with Cl, CO and an adatom, a finer k-mesh than the energies' moved an energy of adsorption by up to 0.02 eV (1.3%), a wider cell (where the site was the same) by 0.006 eV (0.4%), and more held layers by 0.03 eV (1.7%), where the percentages are of those energies' mean size. The clean slab has no moment in rev-vdW-DF2, but r²SCAN+rVV10 has a magnetic state that is 2 meV an atom lower, which isn't used.", "method": "Plane-wave PAW DFT in our DFT code. rev-vdW-DF2 made the structures and vibrations, from starts that learned potentials proposed, and r²SCAN+rVV10, optB88-vdW and RPBE are single points on those structures. optB88-vdW is close kin to rev-vdW-DF2, so their agreement shows little. RPBE has no dispersion, so it binds large fragments too weakly, to the slab and to each other. A star marks what is adsorbed. Energies are electronic, with no zero-point energy unless they say so. PET-MAD ran with D3 dispersion. The slab is Rh120, with its lowest 60 atoms held, in a cell of 1.78 nm² by 27.5 Å, with a dipole correction. Its k-mesh is 2×2 shifted for structures and 2×2 shifted for energies, which are extrapolated from a Gaussian smearing of 0.2 eV. Each energy had a search for lower electronic states. rev-vdW-DF2's also tested for a magnet, and the other methods have spin only where it found one. In a bond or a structure the slab's atoms are marked (s) and the layer's (l), and z is from the slab's highest atom under the layer alone. Atoms count as bonded within 1.22 times the sum of their covalent radii plus 0.1 Å, and hollows of different stacking aren't told apart. Wavenumbers are with the slab held still, so by the reduced mass the stretch of a bond to one of its atoms is too low, by up to about half where that atom is much the lighter. The layer is held still too, so the stretch of a heavy atom's bond to one of its light atoms can be several times too low. The layer's copies are spectators, and whatever the equation names is added to them. Every structure has that same count, which stay whole on the slab but are arranged anew, and its energy is taken against the layer alone, as its own search arranged it, which needn't be the lowest way. What is added can squeeze the spectators into the rest of a small cell, which can cost more than on a wide face at this coverage. Only a metal atom that is added, bare or in a complex, may bond to spectators, and not if one of its ligands is their like. Any other bond to one counts as another species, and so as another step. Whether such a layer would form, or last at a process's temperature, isn't tested here.", "the_layer_alone_in_rev-vdW-DF2": {"copies_by_their_bonds": {"C to 1 Rh (×2); O to 1 Rh (×2)": 2, "C to 1 Rh (×3); O to 1 Rh (×2)": 1}}, "known_errors": ["Against 9 binding energies of H, O and small molecules on Ru, Rh and Ir, derived from measurements, the mean absolute error was 0.33 eV (29% of the mean size) in rev-vdW-DF2, 0.49 (43%) in r²SCAN+rVV10, 0.33 (29%) in optB88-vdW and 0.29 (25%) in RPBE. In rev-vdW-DF2, all of them were too strong. RPBE's error is mostly that of NH₃ and two alkanes, which it binds too weakly or not at all. In rev-vdW-DF2, 7 differences between them of over 0.2 eV (0.61 on average) were 25% off, and 100% had the right sign. So rev-vdW-DF2 missed our pass mark (0.2 eV and 25%, with differences under 50% off and 85% right in sign). Trends between faces are barely tested. No measured case had a halogen, a precursor or a large ligand, or was on Mo or a compound.", "In all 26 whole reactions that were checked against tabulated enthalpies (of metal halides, carbonyls and RuO₄), all four methods put the way from the gaseous precursor to the film too far uphill, by a mean 1.6 to 1.9 eV a molecule (47% to 57% of the mean size). Their spread doesn't show this error, and how it's shared among the steps is unknown.", "That check is of clean faces. Among spectators only two values were checked, water's binding among O on Ru and CO's barrier to burning among O on Rh (with 0.44 of a layer, against the measured 0.5), and the mean absolute error was 0.18 eV (20% of the mean size) in rev-vdW-DF2, 0.33 (37%) in r²SCAN+rVV10, 0.18 (21%) in optB88-vdW and 0.27 (30%) in RPBE. These are too few for a pass.", "A lower arrangement may exist. A fragment that is no step's reactant has seldom had such a start.", "Of 161 random states and tops on covered faces, a search twice as long from another seed found one lower by over 0.1 eV for 29 (18%), by 1.12 eV at most, and only a higher one for 25. It found one for 1 of the 2 that had none.", "In 14 random cases with no spin in the narrower cells, VASP's r²SCAN+rVV10 gave the saddles' heights over their two ends within 0.008 eV of this program's on average (1.0% of their mean size), and 0.04 eV at worst."], "search": "The learned potential PET-MAD relaxed 56 starts, and then 32 changes to the lowest. The starts brought the free molecule down onto the layer or into a hole in it, or took its poses from the clean face, so a lower form may lie behind a barrier. Another learned potential relaxed the lowest again. DFT relaxed 4 of the proposed structures.", "reaction": "Rh(acac)(CO)2(g) → Rh(acac)(CO)2*", "its_energy_eV": {"covered": {"rev-vdW-DF2": -3.15, "r²SCAN+rVV10": -3.62, "optB88-vdW": -3.31, "RPBE": -0.99, "range": "2.63 eV, 95% of their mean size (0.47 eV without RPBE)", "signs": "agree"}, "clean": {"rev-vdW-DF2": -4.12, "r²SCAN+rVV10": -4.77, "optB88-vdW": -4.07, "RPBE": -1.68}}, "rise_from_the_clean_face_eV": {"rev-vdW-DF2": 0.97, "r²SCAN+rVV10": 1.15, "optB88-vdW": 0.77, "RPBE": 0.69, "range": "0.46 eV, 51% of their mean size (0.38 eV without RPBE)", "signs": "agree"}, "in_rev-vdW-DF2": {"bonded": "Rh to 3 Rh; C to 1 Rh (×2)", "bonded_on_the_clean_face": "Rh to 5 Rh; C to 1 Rh (×4); O to 1 Rh", "bonds_to_the_slab_Å": {"Rh1–Rh(s)": [2.65, 2.66, 2.8], "C16–Rh(s)": [1.92], "C18–Rh(s)": [1.95]}, "own_bonds_Å": {"C2–C6": 1.5, "Rh1–O7": 2.04, "C6–O7": 1.28, "C6–C8": 1.4, "C8–C10": 1.4, "C10–C11": 1.51, "Rh1–O15": 2.06, "C10–O15": 1.29, "Rh1–C16": 2.05, "C16–O17": 1.18, "Rh1–C18": 2.05, "C18–O19": 1.18}, "bader_charge_e": -0.28, "bader_charges_e": {"Rh1": 0.65, "C2": 0.01, "C6": 0.75, "O7": -1.07, "C8": -0.04, "C10": 0.74, "C11": 0.01, "O15": -1.07, "C16": 0.86, "O17": -1.09, "C18": 0.84, "O19": -1.08}, "work_function_eV": {"the_layer_alone": 4.52, "with_it": 4.4}, "wavenumbers_cm-1": "40 49 53 73 77 95 102 109 114 126 150 153 176 200 223 245 256 278 341 395 401 412 433 451 467 491 536 595 643 676 776 922 932 999 1003 1011 1020 1178 1261 1337 1342 1378 1407 1417 1430 1434 1514 1529 1820 1844 2946 2947 3010 3011 3045 3054 3102", "to_the_nearest_spectators_Å": ["H5–O(l) 2.42", "O17–H(l) 2.53", "O15–H(l) 2.55"], "structure_Å": "Rh1 0.00 0.00 1.87; C2 -2.22 -3.39 3.39; H3 -1.35 -4.06 3.32; H4 -2.77 -3.57 4.32; H5 -2.88 -3.62 2.55; C6 -1.75 -1.97 3.28; O7 -0.87 -1.77 2.37; C8 -2.27 -0.98 4.13; H9 -2.97 -1.31 4.90; C10 -1.98 0.38 4.07; C11 -2.63 1.30 5.09; H12 -2.14 2.28 5.06; H13 -3.70 1.42 4.86; H14 -2.55 0.87 6.10; O15 -1.22 0.97 3.22; C16 1.83 -0.93 1.84; O17 2.56 -1.08 2.75; C18 1.10 1.73 1.93; O19 1.60 2.30 2.83; Rh(s) -0.93 -0.14 -0.76; Rh(s) 0.90 1.65 -0.01; Rh(s) 1.48 -1.07 -0.04; O(l) -4.37 -5.41 1.91; H(l) 4.26 -2.77 1.94; H(l) -2.72 2.37 1.69"}, "notes": ["Rh(acac)(CO)2* is bound differently on the clean face (Rh to 5 Rh; C to 1 Rh (×4); O to 1 Rh), so the two faces' values are of unlike states."], "doubts": ["Some of these results are doubtful; see the notes after them."], "notes_on_the_results": {"doubts": ["In rev-vdW-DF2 1 of 4 starts of Rh(acac)(CO)2* on the clean face didn't stay as they were. The lowest of those became Rh(CO)2* + acac*, 0.12 eV above the given state, which may be short-lived."]}, "run_times": ["a search for a fragment's layers with the learned potential PET-MAD (260 atoms): 11,988 s on 16 vCPUs (AMD EPYC).", "anneals by molecular dynamics, and relaxations with a learned potential, and not DFT (162 atoms): 139 s on one shared H100.", "relaxations with a learned potential, and not DFT, 2 runs (162 to 181 atoms): 3 s each on one shared H100.", "rev-vdW-DF2 relaxation of a slab in our DFT code, 8 runs (162 to 181 atoms): 449 to 2,078 s each on 16 vCPUs (AMD EPYC, Intel Xeon).", "rev-vdW-DF2 single point on a slab in our DFT code, with a search for lower electronic states, 5 runs (162 to 181 atoms): 105 to 1,241 s each on 16 vCPUs (AMD EPYC, Intel Xeon).", "a search for a fragment's poses with the learned potential PET-MAD (139 atoms): 3,002 s on 16 vCPUs (Intel Xeon).", "a search for a fragment's poses among spectators with the learned potential PET-MAD (181 atoms): 2,639 s on 16 vCPUs (AMD EPYC).", "r²SCAN+rVV10 single point on a slab in our DFT code, with a search for lower electronic states, 4 runs (162 to 181 atoms): 371 to 882 s each on 16 vCPUs (AMD EPYC, Intel Xeon).", "optB88-vdW single point on a slab in our DFT code, with a search for lower electronic states, 4 runs (162 to 181 atoms): 129 to 297 s each on 16 vCPUs (AMD EPYC, Intel Xeon).", "RPBE single point on a slab in our DFT code, with a search for lower electronic states, 4 runs (162 to 181 atoms): 85 to 166 s each on 16 vCPUs (AMD EPYC, Intel Xeon).", "rev-vdW-DF2 force constants of an adsorbate by finite differences in our DFT code, 4 runs (181 atoms): 1,628 to 3,137 s each on 16 vCPUs (AMD EPYC, Intel Xeon).", "rev-vdW-DF2 relaxation with a molecule's height held in our DFT code, with the learned potential PET-MAD choosing the steps, 2 runs (181 atoms): 862 to 1,040 s each on 16 vCPUs (AMD EPYC).", "a run of our DFT code that needed more memory (162 atoms): 859 s on 16 vCPUs (AMD EPYC).", "rev-vdW-DF2 single point on a slab in our DFT code, with a search for lower electronic states (162 atoms): 346 s on 32 vCPUs (AMD EPYC)."]}